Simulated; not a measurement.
{"series": "Ions by the loss of X from Zn(py)X2, in the gas", "what_changes": "the ligand X", "about": "These values are gathered from the members' own records, and the series may have further members that aren't given here. A pair of members is compared in the methods that have both. The methods disagree on it if two put it in opposite orders, each by more than any stated margin, and it's otherwise too close to tell if one is within that margin. Signs are counted likewise. A percentage is null where the mean size is within the margin. Agreement between methods doesn't show that they're right.", "quantities": [{"quantity": "the threshold at 0 K of dissociative attachment, with the electron on what is lost, in eV", "methods_and_checks": ["A threshold is the least energy that an electron has to bring for the parts at rest, with no barrier or resonance calculated, and a negative one means that the step gives out energy. Single points in PySCF, in a triple-zeta basis with diffuse functions (quadruple zeta for CCSD(T)), on ωB97X-D3(BJ) structures, with a shared spin–orbit shift and, unless the value is vertical, zero-point energy. A member may never have been made. Each ion has the lowest form that any start reached. Other isomers weren't searched for, and may lie lower. Thresholds of attachment aren't checked against measurements."], "members": [{"member": "e⁻ + ZnMe2(py) → ZnMe(py) + CH3⁻ (X = Me)", "ωB97M-V": 2.99, "PBE0-D3(BJ)": 2.91, "r²SCAN-D4": 2.83, "B2GP-PLYP-D3(BJ)": 3.07}, {"member": "e⁻ + ZnEt2(py) → ZnEt(py) + C2H5⁻ (X = Et)", "ωB97M-V": 3.0, "PBE0-D3(BJ)": 2.92, "r²SCAN-D4": 2.83, "B2GP-PLYP-D3(BJ)": 3.11}, {"member": "e⁻ + ZnCl2(py) → ZnCl(py) + Cl⁻ (X = Cl)", "ωB97M-V": 1.2, "PBE0-D3(BJ)": 1.18, "r²SCAN-D4": 1.14, "B2GP-PLYP-D3(BJ)": 1.21}], "agreement": {"margin": 0.05, "all methods": {"on_each_member's_sign": {"agree": 3, "disagree": 0}, "on_each_pair's_order": {"agree": 2, "disagree": 0, "too_close_to_tell": 1}}, "PBE0-D3(BJ) against ωB97M-V": {"on_each_member's_sign": {"agree": 3, "disagree": 0}, "on_each_pair's_order": {"agree": 2, "disagree": 0, "too_close_to_tell": 1}, "mean_difference": -0.06, "mean_absolute_difference_as_percent_of_the_mean_size": 2.5, "mean_absolute_difference_in_changes_between_members_as_percent_of_their_mean_size": 3.3}, "r²SCAN-D4 against ωB97M-V": {"on_each_member's_sign": {"agree": 3, "disagree": 0}, "on_each_pair's_order": {"agree": 2, "disagree": 0, "too_close_to_tell": 1}, "mean_difference": -0.13, "mean_absolute_difference_as_percent_of_the_mean_size": 5.4, "mean_absolute_difference_in_changes_between_members_as_percent_of_their_mean_size": 6.1}, "B2GP-PLYP-D3(BJ) against ωB97M-V": {"on_each_member's_sign": {"agree": 3, "disagree": 0}, "on_each_pair's_order": {"agree": 2, "disagree": 0, "too_close_to_tell": 1}, "mean_difference": 0.0667, "mean_absolute_difference_as_percent_of_the_mean_size": 2.8, "mean_absolute_difference_in_changes_between_members_as_percent_of_their_mean_size": 5.6}}}, {"quantity": "the threshold at 0 K of dissociative ionisation, in eV", "methods_and_checks": ["A threshold is the least energy that an electron has to bring for the parts at rest, with no barrier or resonance calculated, and a negative one means that the step gives out energy. Single points in PySCF, in a triple-zeta basis with diffuse functions (quadruple zeta for CCSD(T)), on ωB97X-D3(BJ) structures, with a shared spin–orbit shift and, unless the value is vertical, zero-point energy. A member may never have been made. Each ion has the lowest form that any start reached. Other isomers weren't searched for, and may lie lower. The check that follows covers only the members that are marked as within it. On 16 measured thresholds of dissociative ionisation (of halomethanes, three hydrides and three carbonyls), ωB97M-V is off by a mean of 0.25 eV (2.1%), which passes the limit of 3% that was set beforehand, as do its trends."], "members": [{"member": "e⁻ + ZnMe2(py) → ZnMe(py)⁺ + CH3 + 2 e⁻ (X = Me)", "ωB97M-V": 7.75, "PBE0-D3(BJ)": 7.63, "r²SCAN-D4": 7.57, "B2GP-PLYP-D3(BJ)": 7.6}, {"member": "e⁻ + ZnEt2(py) → ZnEt(py)⁺ + C2H5 + 2 e⁻ (X = Et)", "ωB97M-V": 7.42, "PBE0-D3(BJ)": 7.27, "r²SCAN-D4": 7.21, "B2GP-PLYP-D3(BJ)": 7.29}, {"member": "e⁻ + ZnCl2(py) → ZnCl(py)⁺ + Cl + 2 e⁻ (X = Cl)", "ωB97M-V": 10.35, "PBE0-D3(BJ)": 10.3, "r²SCAN-D4": 10.38, "B2GP-PLYP-D3(BJ)": 10.26}], "agreement": {"margin": 0.05, "all methods": {"on_each_member's_sign": {"agree": 3, "disagree": 0}, "on_each_pair's_order": {"agree": 3, "disagree": 0}}, "PBE0-D3(BJ) against ωB97M-V": {"on_each_member's_sign": {"agree": 3, "disagree": 0}, "on_each_pair's_order": {"agree": 3, "disagree": 0}, "mean_difference": -0.107, "mean_absolute_difference_as_percent_of_the_mean_size": 1.3, "mean_absolute_difference_in_changes_between_members_as_percent_of_their_mean_size": 3.4}, "r²SCAN-D4 against ωB97M-V": {"on_each_member's_sign": {"agree": 3, "disagree": 0}, "on_each_pair's_order": {"agree": 3, "disagree": 0}, "mean_difference": -0.12, "mean_absolute_difference_as_percent_of_the_mean_size": 1.6, "mean_absolute_difference_in_changes_between_members_as_percent_of_their_mean_size": 8.2}, "B2GP-PLYP-D3(BJ) against ωB97M-V": {"on_each_member's_sign": {"agree": 3, "disagree": 0}, "on_each_pair's_order": {"agree": 3, "disagree": 0}, "mean_difference": -0.123, "mean_absolute_difference_as_percent_of_the_mean_size": 1.4, "mean_absolute_difference_in_changes_between_members_as_percent_of_their_mean_size": 2.0}}}, {"quantity": "the threshold at 0 K of dissociative attachment, with the electron on what remains, in eV", "methods_and_checks": ["A threshold is the least energy that an electron has to bring for the parts at rest, with no barrier or resonance calculated, and a negative one means that the step gives out energy. Single points in PySCF, in a triple-zeta basis with diffuse functions (quadruple zeta for CCSD(T)), on ωB97X-D3(BJ) structures, with a shared spin–orbit shift and, unless the value is vertical, zero-point energy. A member may never have been made. Each ion has the lowest form that any start reached. Other isomers weren't searched for, and may lie lower. Thresholds of attachment aren't checked against measurements."], "members": [{"member": "e⁻ + ZnMe2(py) → ZnMe(py)⁻ (as loosely held pieces) + CH3 (X = Me)", "note": "ZnMe(py)⁻ has 1 stretched or broken Zn–N bond (6.52 Å). Without the long bond, its pieces are CH3Zn (Hirshfeld charge -0.88) and C5H5N (Hirshfeld charge -0.12). So this value isn't comparable with an intact ion's.", "ωB97M-V": 2.46, "PBE0-D3(BJ)": 2.36, "r²SCAN-D4": 2.31, "B2GP-PLYP-D3(BJ)": 2.41}, {"member": "e⁻ + ZnEt2(py) → ZnEt(py)⁻ (as loosely held pieces) + C2H5 (X = Et)", "note": "ZnEt(py)⁻ has 1 stretched or broken Zn–N bond (6.62 Å). Without the long bond, its pieces are C2H5Zn (Hirshfeld charge -0.89) and C5H5N (Hirshfeld charge -0.11). So this value isn't comparable with an intact ion's.", "ωB97M-V": 2.15, "PBE0-D3(BJ)": 2.05, "r²SCAN-D4": 1.99, "B2GP-PLYP-D3(BJ)": 2.15}, {"member": "e⁻ + ZnCl2(py) → ZnCl(py)⁻ (as loosely held pieces) + Cl (X = Cl)", "note": "ZnCl(py)⁻ has 1 stretched or broken Zn–N bond (6.85 Å). Without the long bond, its pieces are ZnCl (Hirshfeld charge -0.86) and C5H5N (Hirshfeld charge -0.14). So this value isn't comparable with an intact ion's.", "ωB97M-V": 2.96, "PBE0-D3(BJ)": 2.97, "r²SCAN-D4": 3.06, "B2GP-PLYP-D3(BJ)": 2.98}], "agreement": {"margin": 0.05, "all methods": {"on_each_member's_sign": {"agree": 3, "disagree": 0}, "on_each_pair's_order": {"agree": 3, "disagree": 0}}, "PBE0-D3(BJ) against ωB97M-V": {"on_each_member's_sign": {"agree": 3, "disagree": 0}, "on_each_pair's_order": {"agree": 3, "disagree": 0}, "mean_difference": -0.0633, "mean_absolute_difference_as_percent_of_the_mean_size": 2.8, "mean_absolute_difference_in_changes_between_members_as_percent_of_their_mean_size": 13.6}, "r²SCAN-D4 against ωB97M-V": {"on_each_member's_sign": {"agree": 3, "disagree": 0}, "on_each_pair's_order": {"agree": 3, "disagree": 0}, "mean_difference": -0.07, "mean_absolute_difference_as_percent_of_the_mean_size": 5.4, "mean_absolute_difference_in_changes_between_members_as_percent_of_their_mean_size": 32.1}, "B2GP-PLYP-D3(BJ) against ωB97M-V": {"on_each_member's_sign": {"agree": 3, "disagree": 0}, "on_each_pair's_order": {"agree": 3, "disagree": 0}, "mean_difference": -0.01, "mean_absolute_difference_as_percent_of_the_mean_size": 0.9, "mean_absolute_difference_in_changes_between_members_as_percent_of_their_mean_size": 8.6}}}]}